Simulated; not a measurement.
{"formula": "Hf2S3", "space_group": "Cc", "property": "surface energy and work function", "of": {"face": "(3 0 -1)", "terminations": ["0.5 S (out of Hf2S3), with Hf2S3 at 1.81 Å beneath it as cut", "Hf2S2.5 (out of Hf2S3), with Hf2S3 at 1.79 Å beneath it as cut"]}, "method": {"name": "r²SCAN on a slab", "program": "dft", "known_error": "In our r²SCAN tests, work functions were 0.2 eV too low on average and up to 0.7 (37 faces of 16 crystals), and five elements' mean surface energies within 21% of measurement; compounds' are untested."}, "notes": ["The surface stress is rough: in our test on one face of a metal, it went from 0.8 to 1.9 N/m with the mesh and the thickness.", "The cut shares one plane's atoms unevenly between the two sides, and a face that ends in a whole plane can have very different values.", "The cut breaks 14.3 Hf–S (2.46 to 2.68 Å) bonds per nm², for the two new faces together.", "The slab's two sides differ, so its energy and stress are their means, and any pair of numbers is in the order of the terminations.", "The slab is bare and stoichiometric. A learned potential (PET-OMat) chose its cut and starting positions, from which r²SCAN relaxed it, with its middle held. A reconstruction may have been missed, and no other thickness was tried.", "The values leave out spin–orbit coupling."], "structure": {"cell": {"a": 10.721, "b": 6.182, "c": 12.546, "beta": 106.37}, "sites": [["Hf", "4a", 0, 0.0844, 0], ["Hf", "4a", 0.0916, 0.0839, 0.2708], ["Hf", "4a", 0.1708, 0.4206, 0.5049], ["Hf", "4a", 0.3439, 0.0884, 0.0058], ["S", "4a", 0.0484, 0.4125, 0.1335], ["S", "4a", 0.132, 0.2579, 0.8782], ["S", "4a", 0.2104, 0.0806, 0.6277], ["S", "4a", 0.2984, 0.2501, 0.3782], ["S", "4a", 0.3824, 0.4185, 0.1339], ["S", "4a", 0.458, 0.2424, 0.8764]], "relaxed_in": "r²SCAN", "starting_structure": "a guess, made by putting other elements into another crystal's structure, and relaxing or resizing it with learned potentials", "slab": {"atoms": 120, "thickness_A": 10.7, "surface_cell": {"a": 6.18, "b": 36.11, "gamma": 90.0}}}, "values": {"mean_surface_energy_J_per_m2": 1.19, "work_function_eV": [4.62, 3.66], "mean_tensile_surface_stress_averaged_over_directions_N_per_m": -0.4, "outer_atoms_move_out_from_slab_middle_A": [{"S": 0.01}, {"Hf": {"least": -0.5, "greatest": -0.4}, "S": {"least": 0.03, "greatest": 0.23}}]}, "ground_state": {"method": "r²SCAN", "program": "dft", "energy_above_hull_meV_per_atom": 3, "magnetic_order": "none"}, "notes_on_the_results": {"notes": ["Another cut of this face gives 1.1 J/m², as the mean of its two sides."]}, "run_times": {"this_property": ["The learned potential PET-OMat, first guess at the structure, which DFT may not use (20 atoms): 16 s on 4 vCPUs (AMD EPYC).", "The learned potential PET-OMat, screening and relaxations of candidate slabs, 6 runs: from 11 s (at most 112 atoms) to 3.9 min (at most 112 atoms, 15 faces) on 16 vCPUs (AMD EPYC), summing to 10 min.", "r²SCAN relaxation in a fixed cell, 5 runs (cell with vacuum): from 44 s (20 atoms, 36 k-points, 6 steps) to 11 min (120 atoms, 6 k-points, 12 steps) on 16 vCPUs (AMD EPYC), summing to 31 min.", "r²SCAN single point, 8 runs: from 44 s (20 atoms, 81 k-points, cell with vacuum) to 10 min (120 atoms, 18 k-points, cell with vacuum) on 16 vCPUs (AMD EPYC), summing to 44 min.", "Together these used 23 vCPU-hours.", "These runs were for 5 cuts of its faces together."]}}